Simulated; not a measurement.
{"material": "amorphous Si₄₅Al₂₃Zn₂₁Ba₁₁ oxide", "nominal_atomic_percent": {"Al": 8.97, "Ba": 4.29, "O": 61.01, "Si": 17.54, "Zn": 8.19}, "how_its_cells_were_made": "The learned potential PET-MAD-S 1.6 cooled 6 melts of about 100 atoms (starting temperature 3700 to 4400 K) at 81 to 96 K/ps, with its pressure corrected to DFT's, to 45% of their starting temperature, and then to 300 K in a few ps. VASP, in r²SCAN+rVV10 without spin, then relaxed each glass's atoms and volume at 0 K. Springs kept the hot anions from pairing. So fast a quench leaves more disorder than a real glass has, and the composition may really crystallise or unmix.", "cell": "Number 4 of 6. One cell's values scatter about the glass's.", "atoms_in_the_cell": {"Al": 10, "Ba": 4, "O": 61, "Si": 17, "Zn": 8}, "structure": {"method": "A learned potential's quench, last relaxed in r²SCAN+rVV10 by our DFT code.", "cubic_cell_side_angstrom": 11.012, "positions_angstrom": {"Al": [[4.54, 8.19, 2.25], [2.67, 10.58, 0.51], [7.1, 9.03, 8.92], [8.45, 5.87, 4.94], [7.69, 0.66, 4.42], [0.47, 1.67, 7.45], [2.97, 1.59, 9.31], [1.59, 7.94, 3.17], [10.62, 2.07, 4.31], [6.14, 10.4, 6.79]], "Ba": [[2.0, 6.37, 8.27], [10.2, 9.35, 5.53], [4.56, 2.4, 2.1], [5.78, 4.72, 10.09]], "O": [[4.38, 2.38, 8.6], [1.61, 4.96, 5.7], [5.19, 5.29, 4.96], [0.65, 4.82, 10.2], [5.35, 4.69, 2.11], [6.95, 10.86, 8.49], [0.71, 7.37, 4.67], [3.31, 7.33, 6.39], [1.0, 5.46, 3.2], [4.01, 7.66, 9.35], [8.34, 7.58, 5.06], [0.39, 8.55, 8.27], [5.7, 9.58, 10.11], [8.91, 1.97, 4.75], [8.12, 2.72, 1.72], [10.76, 2.84, 8.48], [5.48, 9.68, 5.17], [9.89, 5.61, 0.89], [5.43, 5.53, 7.66], [7.68, 10.95, 6.01], [3.46, 0.46, 4.24], [7.78, 5.21, 3.44], [8.24, 2.44, 7.96], [3.49, 9.01, 0.66], [7.57, 4.91, 6.13], [3.24, 7.34, 3.06], [10.07, 8.63, 10.61], [1.99, 3.89, 1.36], [10.12, 10.16, 1.62], [8.34, 10.37, 3.44], [4.92, 0.68, 6.71], [5.89, 7.21, 3.16], [7.76, 0.2, 0.96], [10.08, 5.27, 5.12], [5.84, 3.15, 6.45], [8.82, 8.91, 8.32], [6.2, 8.72, 7.43], [0.64, 0.73, 4.04], [1.1, 10.16, 10.78], [6.36, 2.06, 10.88], [1.94, 2.53, 10.27], [3.7, 0.45, 10.42], [10.47, 0.25, 7.4], [10.08, 6.53, 9.2], [0.83, 8.18, 1.61], [9.02, 1.78, 10.33], [7.26, 6.09, 1.17], [2.32, 0.43, 1.96], [2.26, 3.24, 3.84], [6.02, 0.94, 3.89], [1.9, 0.86, 8.11], [5.43, 7.66, 0.7], [3.25, 4.86, 10.21], [7.36, 7.58, 10.0], [9.0, 4.31, 9.77], [3.25, 2.87, 6.31], [1.74, 9.53, 3.84], [4.91, 9.84, 2.7], [7.85, 8.67, 1.48], [0.64, 2.55, 5.84], [10.8, 3.2, 2.97]], "Si": [[9.29, 2.85, 9.12], [2.03, 3.39, 5.45], [5.91, 4.83, 6.3], [0.07, 9.24, 0.69], [6.44, 5.72, 2.61], [8.51, 10.11, 1.86], [1.99, 4.05, 10.73], [10.13, 5.36, 10.36], [4.92, 10.73, 4.04], [4.57, 8.52, 10.54], [0.52, 5.79, 4.73], [2.01, 0.04, 3.51], [10.03, 8.15, 9.07], [4.62, 2.2, 7.0], [7.84, 1.76, 0.48], [1.22, 3.93, 2.73], [7.13, 7.57, 0.56]], "Zn": [[0.85, 10.34, 8.72], [8.09, 3.04, 6.18], [8.99, 4.36, 1.97], [4.82, 7.45, 7.49], [3.88, 6.68, 4.77], [8.6, 0.42, 7.75], [5.69, 0.55, 9.86], [6.73, 8.34, 4.61]]}}, "density": {"method": "The volume that VASP's r²SCAN+rVV10 gave after the learned potential's quench.", "known_error": "It was 4% from the measured density (root mean square) in 45 oxide glasses and dense films.", "g_per_cm3": 3.48}, "thermal_conductivity": {"method": "Calculated by the harmonic theory of Allen and Feldman, in r²SCAN+rVV10 without spin, by our plane-wave PAW DFT code. That relaxed the cell's atoms again at its volume, to 0.003 eV/Å, and found its force constants by perturbation theory, at 500 eV and Γ. They were interpolated to 4×4×4 wavevectors, with the long-ranged forces of the Born charges. A mode's diffusivity sums its couplings to the others by the heat flux, and we gave that sum's delta function a Gaussian's standard deviation of 1.3 meV, which is four spacings of the lower half of the modes. The modes have Bose–Einstein statistics, and the structure is frozen at every temperature. Anharmonicity, the long free paths of sound waves, any electrons' heat and a film's interfaces are left out.", "known_error": "It usually reads low, and it failed its check on films. For about 55 bulk oxide glasses at room temperature, it gave a median 0.8 of the measured value, and 0.65 to 1.1 for eight in ten. About a quarter of those were measured as diffusivities, which we multiplied by our own heat capacities. For 19 oxide and nitride films the median was 0.8 too, but that range was 0.5 to 1.6, and it predicted the changes between one laboratory's films no better than assuming none. In–Zn and In–Ga–Zn oxides read 0.45 to 0.75, and no oxide of Hf or Zr could be checked. Other temperatures are nearly unchecked, and the cold values can be much lower still, as Si₃N₄'s was at 100 K.", "at_300_k_w_per_m_k": 0.739, "along_x_y_and_z_at_300_k_w_per_m_k": [0.765, 0.71, 0.743], "by_temperature_w_per_m_k": {"100 K": 0.381, "150 K": 0.52, "200 K": 0.617, "250 K": 0.687, "300 K": 0.739, "400 K": 0.808, "500 K": 0.85, "600 K": 0.877}}, "dielectric_response": {"method": "Perturbation theory in r²SCAN+rVV10 by our DFT code, on a shifted 2×2×2 mesh, with the ions' part from the harmonic modes at Γ. One soft mode can dominate that part in a cell.", "known_error": "These weren't themselves checked against measurements. In 356 oxide cells both constants were a median 2% above those of a method in VASP, whose static constant erred by about 25% against measured oxides. That one was 1.6 to 1.8 times too high for five of nine films with much La or Zr, and only 0.4 to 0.6 of the four highest measured constants, those of Nb₂O₅, SrTa₂O₆, LaLuO₃ and a bismuth borate.", "electronic_dielectric_constant": 2.7, "static_dielectric_constant": 7.89, "mean_born_charges_e": {"Al": 2.7, "Ba": 2.67, "O": -1.76, "Si": 3.17, "Zn": 1.99}}, "run_times": ["r²SCAN+rVV10 relaxation, perturbation theory with a field and Allen–Feldman sums in our DFT code (100 atoms): 464 s on 16 vCPUs (AMD EPYC)."]}